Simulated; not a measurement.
{"formula": "HfCr2Al5", "space_group": "I4/mmm", "property": "optical response and colour of a metal", "method": {"name": "r²SCAN", "program": "dft", "known_error": "In our tests on 21 metals, its reflectance near 633 nm missed the measured one by 4 percentage points in the median, but by 19 to 28 in copper, TiN and AuAl₂, and in an earlier test by 38 in VN."}, "notes": ["The spectrum is that of independent particles, without local fields or spin–orbit coupling. The free electrons' damping isn't calculated, but taken as 0.1 eV. The transitions between bands are smeared by 0.1 eV, and their lifetimes, which would smooth peaks and dips, are left out.", "A reflectance is a flat surface's at normal incidence, and the colour is that of its mirror reflection in daylight. They and ε are means over polarisations. The film is free-standing and has that mean ε, and the sunlight is AM1.5G. The sphere is far smaller than the wavelength, and a value for a range is a mean over photon energy.", "These are the figures of the magnetic order that is given, and can change much with that order. The plasma energy and colour can be far off if the moments are false.", "The lowest plasmon is taken as the first energy at which ε₁ rises through zero with an ε₂ under 2, or under 5 if that zero is sharp. The strongest peak of energy loss can lie far higher. Over 8 eV ε₁ often grazes zero, so the plasmon can be many eV wide, and another zero could have counted. Its energy hasn't been tested against measurement.", "The remaining notes are on the crystal's structure and ground state.", "r²SCAN puts the magnetic metals Cr, Fe and Co too low in energy beside many of their compounds, so one that has been made can seem unstable, most of all where that element is among its competing phases.", "r²SCAN can give a metal moments that are too large, or that the real one lacks, and can choose the wrong order."], "values": {"unscreened_plasma_energy_of_free_electrons_eV": 3.12, "least_unscreened_plasma_energy_over_polarisations_eV": 2.52, "polarisation_of_plasmon_and_onset": "across c", "lowest_plasmon_eV": 17.05, "interband_onset_eV": null, "reflectance_percent": {"450 nm": 51, "550 nm": 54, "633 nm": 55, "650 nm": 55}, "permittivity_at_633_nm": {"ε1": 4.3, "ε2": 25}, "interband_ε2": {"0.5 eV": 37, "0.75 eV": 28, "1 eV": 36, "1.25 eV": 36, "1.5 eV": 29, "2 eV": 24, "3 eV": 19, "5 eV": 11}, "colour_CIELAB": {"L*": 79, "a*": -2, "b*": 2, "C*": 2}, "sunlight_absorbed_by_an_opaque_piece_percent": 44, "daylight_through_a_10_nm_film_percent": 19, "width_of_hyperbolic_range_eV": 0.0, "absorption_of_a_small_sphere_in_water_um2_per_um3": {"400 to 700 nm": 12, "700 to 1350 nm": 4.1}, "mean_interband_ε2_from_800_to_2500_nm": 33}, "structure": {"cell": {"a": 4.03, "c": 15.448}, "sites": [["Hf", "2a", 0, 0, 0], ["Cr", "4e", 0, 0, 0.2447], ["Al", "2b", 0, 0, 0.5], ["Al", "8g", 0, 0.5, 0.1355]], "relaxed_in": "r²SCAN", "starting_structure": "a calculated one from the Alexandria database"}, "ground_state": {"method": "r²SCAN", "program": "dft", "energy_above_hull_meV_per_atom": 55, "magnetic_order": "antiferromagnetic"}, "notes_on_the_results": {"notes": ["The free electrons' plasma energy is 3.12 eV (3.4 across c and 2.5 along c). The plasmon is given for light polarised across c, where the crystal conducts best. That polarisation's ε₁ first rises through zero at 0.65 eV, but with an ε₂ of 31 that is too damped to count as a plasmon. The lowest zero that is sharp, or has little loss, is the plasmon at 17.05 eV.", "Up to 8 eV, the mean ε₂ of the transitions between bands has a local peak of 39 at 1.1 eV. For light polarised across c, the ε₂ of the transitions between bands is already over 1 at 0.3 eV, the lowest energy that is looked at, so no onset is given. A clear window, in which it stays under 1 just above the plasmon, is looked for only where the plasmon lies under 5 eV.", "At 633 nm, depending on the polarisation, it reflects 57% across c and 50% along c, a contrast of 7 points.", "The absorption of a small sphere of it in water has no strong, clear peak between 0.5 and 5 eV, but rises to 49 μm² per μm³ by 5 eV. The sphere's plasmon needs ε₁ near −3.5 and a small ε₂.", "From 2.47 eV to 2.99 eV, ε₁ is negative for one polarisation and positive for another, and that is the widest of several such stretches. But to count as hyperbolic it has to be larger in size than ε₂ in both, and no such range is 0.05 eV wide. Within that stretch it comes nearest at 2.68 eV, where ε is −2.9 + 18i across c and 5.1 + 19i along c.", "The remaining notes are on the crystal's structure and ground state.", "The crystal's relaxation began in space group C2/m with 8 atoms in the primitive cell, and ended within 0.03 Å of the higher symmetry of space group I4/mmm."]}, "run_times": {"this_property": ["r²SCAN single point with independent-particle optics (8 atoms, 845 k-points, 54 empty bands, k·p interpolation between the k-points, spin-polarised): 11 min on 16 vCPUs (AMD EPYC)."]}}